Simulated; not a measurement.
{"step": "Ru(CH3C(CH)C(CH2)CH3)* → Ru* + CH3C(CH)C(CH2)CH3*", "face": "RuAl(110)", "about": "Part of a network of reactions for the thermal atomic layer deposition of RuAl on itself. The slab was cut from the crystal at rev-vdW-DF2's lattice (a = 2.993 Å), and is 6.3 Å thick, with its lowest 50% of atoms held and Al and Ru outermost. In rev-vdW-DF2 its surface energy is 42% above that of the lowest face that was tried, (100), at chemical potentials midway between those of the film's equilibria with its two neighbouring solids. In rev-vdW-DF2's tests of this slab with Cl, CO and an adatom, a finer k-mesh than the energies' moved an energy of adsorption by up to 0.007 eV (0.4%), a wider cell (where the site was the same) by 0.01 eV (0.6%), and more held layers by 0.05 eV (2.7%), where the percentages are of those energies' mean size. The clean slab has no moment in rev-vdW-DF2, but r²SCAN+rVV10 has a magnetic state that is 1 meV an atom lower, which isn't used.", "method": "Plane-wave PAW DFT in our DFT code. rev-vdW-DF2 made the structures and vibrations, from starts that learned potentials proposed, and r²SCAN+rVV10, optB88-vdW and RPBE are single points on those structures. optB88-vdW is close kin to rev-vdW-DF2, so their agreement shows little, and RPBE has no dispersion, so it binds large fragments too weakly. A star marks what is adsorbed. Each fragment is alone in its cell on a clean face, where a film that grows is crowded and rough. Energies are electronic, with no zero-point energy unless they say so. The slab is Al32Ru32, with its lowest 32 atoms held, in a cell of 1.01 nm² by 25 Å, with a dipole correction. Its k-mesh is 2×2 shifted for structures and 3×3 for energies, which are extrapolated from a Gaussian smearing of 0.2 eV. Each energy had a search for lower electronic states. rev-vdW-DF2's also tested for a magnet, and the other methods have spin only where it found one. Wavenumbers are with the slab held still, so by the reduced mass the stretch of a bond to one of its atoms is too low, by up to about half where that atom is much the lighter. Reactants and products are each at their lowest found, and apart, from runs that aren't among those timed here. Atoms count as bonded within 1.22 times the sum of their covalent radii plus 0.1 Å, and hollows of different stacking aren't told apart.", "search": "The learned potential PET-MAD began 32 scans, and refined the lowest, which it also tried at 24 other places. Another learned potential climbed from 32 copies of the lowest tops. DFT tried 3 of the lowest paths, and a lower one may exist. Moves between sites and conformers are taken to be faster than the step. One calculator jumped between all these structures, which is the likely cause of any warning on its trajectory's energy.", "known_errors": ["Against 15 barriers of small molecules on Ru, Rh, Ir and NiAl, derived from measurements (three are those of functionals that match molecular beams, one of them RPBE), the mean absolute error was 0.41 eV (46% of the mean size) in rev-vdW-DF2, 0.50 (55%) in r²SCAN+rVV10, 0.35 (39%) in optB88-vdW and 0.16 (18%) in RPBE. On average rev-vdW-DF2 put the 7 from the gas 0.56 eV (77%) too low, the 5 splittings on the surface 0.29 eV (31%) too low and the 3 recombinations 0.28 eV (22%) too high. In rev-vdW-DF2, 29 differences between them of over 0.2 eV (0.87 on average) were 58% off, and 86% had the right sign. So rev-vdW-DF2 missed our pass mark (0.2 eV and 25%, with differences under 50% off and 85% right in sign). RPBE met it. Trends between faces are barely tested. No measured case had a halogen, a precursor or a large ligand, or was on Mo or a silicide.", "In all 26 whole reactions that were checked against tabulated enthalpies (of metal halides, carbonyls and RuO₄), all four methods put the way from the gaseous precursor to the film too far uphill, by a mean 1.6 to 1.9 eV a molecule (47% to 57% of the mean size). Their spread doesn't show this error, and how it's shared among the steps is unknown.", "A random 162 steps were searched again on PET-MAD alone, about three times as hard and from another seed. In rev-vdW-DF2 its top was over 0.1 eV lower (about 14% of a typical barrier) in 24, and that much higher in 11. Only 10 of the lower ones were converged saddles that lead to the products, and those were at most 0.5 eV lower.", "As a test of the program alone, VASP made r²SCAN+rVV10 single points on the same structures for 1099 steps of smaller fragments without spin. Its barriers differed from our DFT code's by a mean 0.004 eV (0.6% of their mean size), and by at most 0.03."], "outcome": "The top is a saddle that was converged on DFT's forces, with a negative curvature along its mode. DFT relaxations from its two sides gave the structures before and after it. Those could stop at 0.05 eV/Å, so either may be a shelf and no true minimum.", "top_above_the_reactants_eV": {"rev-vdW-DF2": 0.83, "r²SCAN+rVV10": 0.73, "optB88-vdW": 0.87, "RPBE": 0.85, "range": "0.14 eV, 17% of their mean size (0.14 eV without RPBE)"}, "reaction_energy_eV": {"rev-vdW-DF2": 0.28, "r²SCAN+rVV10": 0.22, "optB88-vdW": 0.33, "RPBE": 0.28, "range": "0.11 eV, 40% of their mean size (0.11 eV without RPBE)", "signs": "agree"}, "rates": {"about": "By transition-state theory, at kT/h over the highest in free energy of the top and the two sides, with no tunnelling, diffusion or count of equivalent paths. Where two fragments meet, a constant is per site, and is to be multiplied by both coverages. The adsorbate's atoms vibrate harmonically on a rigid slab, with imaginary modes and those under 50 cm⁻¹ raised to that, which understates the entropy of what is loosely bound.", "°C": [200, 300, 400], "forward": {"rev-vdW-DF2_zero_point_change_to_the_top_eV": -0.07, "rev-vdW-DF2_prefactor_over_the_top_at_300_°C_per_s": "7.0e+12", "log10_rate_constant_per_s": {"rev-vdW-DF2": [4.7, 6.1, 7.1], "r²SCAN+rVV10": [5.7, 7.0, 7.9], "optB88-vdW": [4.3, 5.8, 6.8], "RPBE": [4.5, 6.0, 7.0], "range": [1.4, 1.2, 1.1], "range_without_RPBE": [1.4, 1.2, 1.1]}}, "backward": {"rev-vdW-DF2_zero_point_change_to_the_top_eV": -0.04, "rev-vdW-DF2_prefactor_over_the_top_at_300_°C_per_s": "2.6e+12", "log10_rate_constant_per_s": {"rev-vdW-DF2": [7.0, 7.9, 8.6], "r²SCAN+rVV10": [7.4, 8.3, 8.9], "optB88-vdW": [7.1, 8.1, 8.7], "RPBE": [6.8, 7.8, 8.5], "range": [0.6, 0.5, 0.4], "range_without_RPBE": [0.4, 0.4, 0.3]}}}, "in_rev-vdW-DF2": {"apart": {"Ru(CH3C(CH)C(CH2)CH3)*": "Ru to 1 Al and 2 Ru; C to 1 Al and 1 Ru; C to 1 Ru (×3)", "Ru*": "Ru to 2 Al and 2 Ru", "CH3C(CH)C(CH2)CH3*": "C to 1 Al and 2 Ru; C to 1 Ru (×2); C to 1 Al and 1 Ru"}, "along_the_path": {"before": {"eV_against_the_top_on_the_structures_mesh": -0.55, "parting_Ru1–C2_Å": 2.08, "bonded": "Ru to 1 Al and 2 Ru; C to 1 Al and 1 Ru; C to 1 Ru (×2); C to 1 Al and 2 Ru"}, "top": {"eV_against_the_top_on_the_structures_mesh": 0.0, "parting_Ru1–C2_Å": 2.99, "bonded": "Ru to 2 Al and 2 Ru; C to 1 Al and 2 Ru (×2); H to 1 Ru; C to 1 Ru (×2)"}, "after": {"eV_against_the_top_on_the_structures_mesh": -0.18, "parting_Ru1–C2_Å": 3.79, "bonded": "Ru to 2 Al and 2 Ru; C to 1 Al and 2 Ru (×2); H to 1 Ru; C to 1 Ru (×2)"}}, "at_the_top": {"bonds_to_the_slab_Å": {"Ru1–Ru(s)": [2.34, 2.35], "Ru1–Al(s)": [2.47, 2.93], "C2–Al(s)": [2.05], "C2–Ru(s)": [2.24, 2.35], "H3–Ru(s)": [1.98], "C4–Ru(s)": [2.31], "C9–Ru(s)": [2.2], "C10–Ru(s)": [2.26, 2.43], "C10–Al(s)": [2.36]}, "own_bonds_Å": {"C2–H3": 1.16, "C2–C4": 1.44, "C4–C5": 1.51, "C4–C9": 1.44, "C9–C10": 1.47, "C9–C13": 1.51}, "bader_charge_e": -1.6, "bader_charges_e": {"Ru1": -0.47, "C2": -0.74, "C4": -0.04, "C5": 0.02, "C9": -0.08, "C10": -0.41, "C13": 0.02}, "work_function_eV": {"clean": 4.91, "with_it": 3.91}, "d_band_centre_of_the_bonded_atoms_when_clean_eV": -0.83, "largest_move_of_a_slab_atom_Å": 0.33, "wavenumbers_cm-1": "38i 93 105 121 134 171 197 207 211 223 291 321 330 393 436 502 532 546 715 733 813 915 976 996 1004 1018 1062 1076 1150 1200 1285 1326 1353 1362 1375 1413 1427 1432 1447 2296 2530 2841 2914 2931 2979 2983 3012 3029", "structure_Å": "Ru1 0.00 0.00 1.65; C2 -2.43 1.74 1.62; H3 -1.83 2.73 1.76; C4 -3.61 1.77 2.44; C5 -3.91 2.98 3.29; H6 -4.85 3.48 3.02; H7 -3.11 3.73 3.21; H8 -4.00 2.68 4.35; C9 -4.58 0.71 2.40; C10 -4.25 -0.58 1.80; H11 -3.28 -1.02 2.13; H12 -5.07 -1.35 2.00; C13 -5.86 0.85 3.18; H14 -6.59 0.08 2.87; H15 -6.34 1.83 3.04; H16 -5.66 0.72 4.26; Al(s) -1.50 0.99 -0.04; Al(s) 2.08 -1.41 0.14; Ru(s) -0.58 -1.53 -0.03; Ru(s) 1.20 1.10 -0.03; Ru(s) -2.40 3.46 0.02; Ru(s) -4.11 1.09 0.29; Al(s) -3.16 -1.45 -0.10; Ru(s) -5.73 -1.38 0.04"}}, "run_times": ["a search for a fragment's poses with the learned potential PET-MAD (80 atoms): 576 s on 16 vCPUs (AMD EPYC).", "a search for a step's saddles with the learned potential PET-MAD (80 atoms): 2,180 s on 16 vCPUs (Intel Xeon).", "rev-vdW-DF2 search for a saddle and its ends in our DFT code, with the learned potential PET-MAD choosing the steps, 2 runs (80 atoms): 313 to 1,204 s each on 16 vCPUs (AMD EPYC).", "rev-vdW-DF2 relaxation of a slab in our DFT code (64 atoms): 22 s on 16 vCPUs (AMD EPYC).", "rev-vdW-DF2 single point on a slab in our DFT code, with a search for lower electronic states, 3 runs (64 to 80 atoms): 15 to 615 s each on 16 vCPUs (AMD EPYC, Intel Xeon).", "r²SCAN+rVV10 single point on a slab in our DFT code, with a search for lower electronic states, 2 runs (64 to 80 atoms): 202 to 310 s each on 16 vCPUs (Intel Xeon).", "optB88-vdW single point on a slab in our DFT code, with a search for lower electronic states, 2 runs (64 to 80 atoms): 29 to 79 s each on 16 vCPUs (AMD EPYC, Intel Xeon).", "RPBE single point on a slab in our DFT code, with a search for lower electronic states, 2 runs (64 to 80 atoms): 24 to 36 s each on 16 vCPUs (AMD EPYC).", "searches for saddles and their ends with a learned potential, and not DFT (80 atoms): 29 s on one shared H100.", "rev-vdW-DF2 force constants of an adsorbate by finite differences in our DFT code, 3 runs (80 atoms): 335 to 915 s each on 16 vCPUs (AMD EPYC, Intel Xeon)."]}